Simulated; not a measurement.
{"material": "4 layers of MoS₂, stacked as AbA BcB CaC AcA", "series": ["4 layers of MoS₂: the stacking changes"], "method": "Plane-wave PAW DFT in VASP, with static nuclei and a dipole correction, for a free-standing stack. It's relaxed in r²SCAN+rVV10 at 380 eV and 12×12 k-points, and again in each of rev-vdW-DF2, optB86b-vdW and LDA, on that method's own lattice. The lattice is the lone layer's. HSE06-D3(BJ) gives single points on the r²SCAN+rVV10 structures, at 350 eV and 6×6 k-points. Levels are generalised Kohn–Sham ones, on the mesh and the lines of symmetry, or for HSE06 on its mesh and at the main method's edges and valleys. Spin–orbit coupling is left out unless it's named, and starts with spin were tried in r²SCAN+rVV10. Each layer's type of structure is assumed, and it may never have been made in that form. The stacking is chosen, and keeps its threefold symmetry. It needn't be the lowest. The FFT grids are set by hand, so that compared runs share them, and VASP warns wherever one is under its accurate size.", "definitions": "A stacking's letters are its planes' sites from the bottom, with capitals for the anions and a space between layers. Two layers are parallel if the sites run the same way from the first plane of each to its second. The binding energy is against the layers alone on the same lattice, per area of one interface, and a spacing is between the facing planes of atoms. The potential's step is the electrostatic potential in the vacuum above less that below, and so is positive where the dipole points up. An electron's vacuum level is that much higher below than above. The polarisation is the dipole per area, which is ε₀ times the step. The moved electrons are those that cross the middle of a gap as the layers are put together.", "known_errors": ["Against measurements, r²SCAN+rVV10's mean absolute error, as a share of their mean, is 16% for the steps of BN's and four dichalcogenides' parallel stacks of 2 to 6 layers (chiefly Wang et al., arXiv:2108.07659, and Cao et al., arXiv:2407.20303; 14 values, mostly too low; 18% in changes between like cases, with 13 of 16 the right way; mark met); 0.3% for hexagonal layers' lattice constants, against their bulk crystals' (11 values, mostly too high; 2.2% in changes between like cases, with 53 of 53 the right way; mark met); 1.6% for the distances between layers' middles, against their bulk crystals' (13 values, mostly too high; 3.4% in changes between like cases, with 67 of 67 the right way; mark met). The marks are our own, and were set beforehand.", "r²SCAN+rVV10's steps are 10% off measured ones in bilayers and 20% in thicker stacks, for BN and dichalcogenides. It puts MoS₂'s above those of WS₂, MoSe₂ and WSe₂, where the one study of all four puts it lowest.", "The LDA has no long-range dispersion. Its binding energies in an early sample of bilayers differ from r²SCAN+rVV10's by 34% (144 cases, mostly below, and 50% at worst).", "Band edges and gaps weren't checked against measurements. These methods' gaps, HSE06's included, are usually under a free layer's quasiparticle gap."], "layers": [{"layer": "MoS₂", "structure": "trigonal prismatic (H)", "r²SCAN+rVV10": {"own_lattice_constant_A": 3.171, "strain_percent": 0.0, "size_of_its_own_step_V": 0.0}}], "each_layer_against_the_one_below": ["parallel", "parallel", "antiparallel"], "lattice_constant_A": {"r²SCAN+rVV10": 3.171, "rev-vdW-DF2": 3.163, "optB86b-vdW": 3.161, "LDA": 3.12}, "binding_energy_meV_per_A2": {"r²SCAN+rVV10": 22.13, "LDA": 12.74}, "spacings_from_the_bottom_A": {"r²SCAN+rVV10": [3.1, 3.092, 3.118], "rev-vdW-DF2": [3.018, 3.016, 3.041], "optB86b-vdW": [3.036, 3.035, 3.059], "LDA": [2.891, 2.895, 2.926]}, "potential's_step_mV": {"r²SCAN+rVV10": -112.0, "rev-vdW-DF2": -126.3, "optB86b-vdW": -118.9, "LDA": -167.1, "HSE06-D3(BJ)": -102.6}, "methods_agree_on_its_sign": "yes", "polarisation_pC_per_m": {"r²SCAN+rVV10": -0.992, "rev-vdW-DF2": -1.118, "optB86b-vdW": -1.053, "LDA": -1.48, "HSE06-D3(BJ)": -0.908}, "rise_of_the_mean_potential_at_the_atoms_from_each_layer_to_the_next_mV": {"r²SCAN+rVV10": [-47.1, -56.5, -8.5], "rev-vdW-DF2": [-52.9, -63.3, -10.2], "rev-vdW-DF2 with spin–orbit coupling": [-52.8, -63.2, -10.3], "optB86b-vdW": [-50.3, -59.5, -9.2], "LDA": [-68.5, -83.6, -15.5], "HSE06": [-43.4, -51.9, -7.5]}, "electrons_moved_up_across_each_gap_1e12_per_cm2": {"r²SCAN+rVV10": [1.69, 1.77, 0.05]}, "gap_eV": {"r²SCAN+rVV10": 1.077, "rev-vdW-DF2": 0.978, "rev-vdW-DF2 with spin–orbit coupling": 0.952, "optB86b-vdW": 1.011, "LDA": 0.844, "HSE06": 1.492}, "valence_and_conduction_edges_against_the_vacuum_above_eV": {"r²SCAN+rVV10": [-5.572, -4.495], "rev-vdW-DF2": [-5.584, -4.606], "rev-vdW-DF2 with spin–orbit coupling": [-5.581, -4.629], "optB86b-vdW": [-5.555, -4.544], "LDA": [-5.486, -4.642], "HSE06": [-5.805, -4.313]}, "their_places": {"r²SCAN+rVV10": ["Γ, with 6%, 34%, 47% and 13% on the layers from the bottom", "K, with 100%, 0%, 0% and 0% on the layers from the bottom"], "rev-vdW-DF2 with spin–orbit coupling": ["Γ, with 6%, 34%, 48% and 13% on the layers from the bottom", "0.53 of the way from Γ to K, with 32%, 40%, 22% and 7% on the layers from the bottom"], "HSE06": ["Γ, with 7%, 35%, 46% and 12% on the layers from the bottom", "K, with 100%, 0%, 0% and 0% on the layers from the bottom"]}, "r²SCAN+rVV10_structure": {"cell_A": [[2.7463, -1.5856, 0.0], [2.7463, 1.5856, 0.0], [0.0, 0.0, 37.0]], "fractional_positions": {"S": "0.0000 0.0000 0.2058; 0.0000 0.0000 0.2901; 0.3333 0.3333 0.3738; 0.3333 0.3333 0.4581; 0.6667 0.6667 0.5417; 0.6667 0.6667 0.6259; 0.0000 0.0000 0.7102; 0.0000 0.0000 0.7944", "Mo": "0.3333 0.3333 0.2479; 0.6667 0.6667 0.4160; 0.0000 0.0000 0.5838; 0.6667 0.6667 0.7523"}}, "run_times": ["r²SCAN+rVV10 relaxation in VASP, 3 runs (3 atoms): 91 to 117 s each on 8 vCPUs (AMD EPYC).", "r²SCAN+rVV10 relaxation in VASP (12 atoms): 1,295 s on 16 vCPUs (AMD EPYC).", "r²SCAN+rVV10 single point and bands in VASP (12 atoms): 215 s on 32 vCPUs (AMD EPYC).", "rev-vdW-DF2 relaxation in VASP, 3 runs (3 to 12 atoms): 54 to 386 s each on 8 vCPUs (AMD EPYC).", "rev-vdW-DF2 single point and bands in VASP (12 atoms): 148 s on 16 vCPUs (Intel Xeon).", "rev-vdW-DF2 single point and bands with spin–orbit coupling in VASP (12 atoms): 755 s on 32 vCPUs (AMD EPYC).", "optB86b-vdW relaxation in VASP, 3 runs (3 to 12 atoms): 58 to 347 s each on 8 vCPUs (AMD EPYC).", "optB86b-vdW single point and bands in VASP (12 atoms): 108 s on 16 vCPUs (AMD EPYC).", "LDA relaxation in VASP, 3 runs (3 to 12 atoms): 29 to 535 s each on 8 vCPUs (AMD EPYC).", "LDA single point and bands in VASP (12 atoms): 87 s on 16 vCPUs (Intel Xeon).", "r²SCAN+rVV10 single points with spin in VASP (12 atoms): 683 s on 16 vCPUs (AMD EPYC).", "r²SCAN+rVV10 single points of the layers, together and alone, in VASP (12 atoms): 353 s on 16 vCPUs (AMD EPYC).", "HSE06-D3(BJ) single point in VASP (12 atoms): 1,951 s on 32 vCPUs (AMD EPYC)."]}